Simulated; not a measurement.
{"formula": "Sr3UO6", "space_group": "P2_1/c", "property": "orbital make-up of the electronic states", "method": {"name": "r²SCAN, with Löwdin's projections of the states", "program": "our DFT code", "known_error": "In our tests on 61 crystals, our DFT code and VASP agreed within 0.05 eV on a centre and 1 point on a share nine times in ten, but another choice of orbitals often changes a share by 10 to 60% of itself, and typically moves a centre by 0.1 eV, or by 0.3 for an early metal's d and 0.7 for a metal's p."}, "notes": ["Our DFT code projects the states on free atoms' orbitals, made orthogonal by Löwdin's method, and our own script averages over energy, so counts and shares are approximate.", "A shell's centre is the mean energy of the middle 80% of its filled states, over all its element's atoms, and its marks are the means around their 10% and 90% points. Its count includes its share of the bonds, so a formally empty shell has one too.", "What a shell has below the lowest energy that is counted, as in the 2s bands of N, O and F, is left out, so its count can be short.", "Energies are from the valence-band top, and states are counted down to −12 eV. A shell may have gaps between its marks, so its centre is a mean and needn't be a level. Weight in a distant band can pull a mark far out, and the centre too.", "In reality the 5f states of U are much changed by spin–orbit coupling and by correlation, which are left out, so their figures are only a rough guide.", "The shares of the highest filled and the lowest empty state are means over any states that are degenerate with them. Those within 0.3 eV can differ, since a flatter band nearby can outweigh that state.", "The rest of the states lies in shells that aren't named, such as most elements' outer s, or in no orbital, as between the atoms. Most metals' empty p shells aren't projected on, so their neighbours' counts and shares take in part of that weight.", "The empty d shell of Sr is projected on for the shares, and not for the counts.", "The d shells of Sr and U are wide enough to take in part of the neighbours' states, so their weight in the filled states can be too high.", "The remaining notes are on the crystal's structure and ground state.", "A real form can lie above another if it is made at high pressure or temperature. DFT can also misrank two forms, as r²SCAN puts rutile above anatase, and hcp Co above bcc.", "Where empty 5f levels set the gap, that in r²SCAN can be far narrower than a hybrid functional's, and we haven't tested it against measurement.", "With spin–orbit coupling a gap in r²SCAN is usually too narrow, so it needn't be nearer the real one than the gap without."], "caution": "The crystal's structure or ground state is in some doubt; see the notes after the results.", "structure": {"cell": {"a": 6.007, "b": 6.238, "c": 10.477, "beta": 124.59}, "sites": [["Sr", "2a", 0, 0, 0], ["Sr", "4e", 0.2288, 0.0508, 0.744], ["U", "2d", 0.5, 0, 0.5], ["O", "4e", 0.1671, 0.1768, 0.4487], ["O", "4e", 0.2505, 0.7264, 0.4243], ["O", "4e", 0.3935, 0.061, 0.2749]], "relaxed_in": "r²SCAN", "starting_structure": "a measured one from the Crystallography Open Database"}, "values": {"filled_shells": {"U 6d": {"electrons_per_atom": 1.8, "centre_eV": -2.78, "lower_mark_eV": -3.1, "upper_mark_eV": -2.3}, "U 5f": {"electrons_per_atom": 2.4, "centre_eV": -1.54, "lower_mark_eV": -2.2, "upper_mark_eV": -0.4}, "O 2p": {"electrons_per_atom": 4.9, "centre_eV": -1.58, "lower_mark_eV": -2.9, "upper_mark_eV": -0.4}}, "shares_within_0.3_eV_of_the_valence_band_top_percent": {"O 2p": 82, "U 5f": 7, "Sr 4d": 3, "the rest": 8}, "shares_within_0.3_eV_of_the_conduction_band_bottom_percent": {"U 5f": 99, "Sr 4d": 1}, "shares_of_the_highest_filled_state_percent": {"O 2p": 82, "U 5f": 9, "Sr 4d": 1, "the rest": 9}, "shares_of_the_lowest_empty_state_percent": {"U 5f": 98, "Sr 4d": 1}}, "ground_state": {"method": "r²SCAN", "program": "our DFT code", "energy_above_hull_meV_per_atom": 6, "magnetic_order": "none"}, "notes_on_the_results": {"notes": ["The remaining notes are on the crystal's structure and ground state.", "The crystal lies 6 meV per atom above another structure of this formula, one built by analogy with a form of Ca₃UO₆, in space group R-3."]}, "run_times": {"this_property": ["Our DFT code, r²SCAN single point with density of states, 2 runs (20 atoms, 48 k-points, 567-point k-mesh for the density of states): 36 to 49 s each on 16 vCPUs (AMD EPYC).", "Of these, the runs added for the analysis of the shells (methods run: r²SCAN) used 9.6 vCPU-minutes.", "Of these, the runs added for the analysis of the band edges (methods run: r²SCAN) used 13 vCPU-minutes.", "A calculation may also rest on runs that weren't added for it."]}}